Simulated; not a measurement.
{"formula": "Ca2Ag3USe6", "space_group": "C2/m", "property": "Bader charges", "method": {"name": "r²SCAN+rVV10, with Bader's analysis of the density", "program": "our DFT code", "known_error": "In our tests on over 100 crystals, our DFT code's and VASP's mean charges of an element differed by 0.01 e in the median, and by about 0.3 e at most, in perchlorates, where our DFT code's match a calculation with all the electrons."}, "notes": ["A Bader charge is not an oxidation state: in a salt it's usually smaller, and in an alloy it also counts how the atoms share the space.", "Our own script averages the atoms' charges, and gives any maximum of the density on a bond between two like atoms of a non-metal or metalloid to those atoms.", "The values leave out spin–orbit coupling.", "The remaining notes are on the crystal's structure and ground state.", "A partly filled 5f shell has several states in r²SCAN, and a calculation can end in one that is up to 0.1 eV per atom above the lowest, with another gap and another ranking of the magnetic orders.", "The ground state's moments on uranium are the spins alone, without the orbital moments that spin–orbit coupling brings. The real moments on uranium, and their order, may be quite different, or they may vanish.", "r²SCAN puts the filled 5f levels of uranium too high and the empty ones too low, so the real gap may be much wider than r²SCAN's.", "r²SCAN+rVV10 can choose the wrong magnetic order, or give one to a crystal that really has none."], "caution": "The crystal's structure or ground state is in some doubt; see the notes after the results.", "structure": {"cell": {"a": 7.226, "b": 12.619, "c": 6.65, "beta": 110.23}, "sites": [["Ag", "2a", 0, 0, 0], ["Ag", "4g", 0, 0.3427, 0], ["Ca", "4h", 0, 0.1692, 0.5], ["U", "2d", 0, 0.5, 0.5], ["Se", "4i", 0.2543, 0, 0.738], ["Se", "8j", 0.2397, 0.3409, 0.7546]], "relaxed_in": "r²SCAN+rVV10", "starting_structure": "a calculated one from the Alexandria database"}, "values": {"mean_charges_e": {"Ag": 0.41, "Ca": 1.48, "U": 2.0, "Se": -1.03}, "mean_basin_volumes_Å3": {"Ag": 19.8, "Ca": 13.6, "U": 19.7, "Se": 29.7}}, "ground_state": {"method": "r²SCAN+rVV10", "program": "our DFT code", "energy_above_hull_meV_per_atom": 31, "magnetic_order": "antiferromagnetic"}, "notes_on_the_results": {"notes": ["The remaining notes are on the crystal's structure and ground state.", "The crystal's relaxation moved far from the starting structure."]}, "run_times": {"this_property": ["Our DFT code, r²SCAN+rVV10 single point with Bader charges (24 atoms, 75 k-points, spin-polarised): 2.8 min on 16 vCPUs (Intel Xeon)."]}}